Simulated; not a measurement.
{"formula": "As2S3", "space_group": "P-1", "property": "Bader charges", "method": {"name": "r²SCAN+rVV10, with Bader's analysis of the density", "program": "our DFT code", "known_error": "In our tests on over 100 crystals, our DFT code's and VASP's mean charges of an element differed by 0.01 e in the median, and by about 0.3 e at most, in perchlorates, where our DFT code's match a calculation with all the electrons."}, "notes": ["A Bader charge is not an oxidation state: in a salt it's usually smaller, and in an alloy it also counts how the atoms share the space.", "Our own script averages the atoms' charges, and gives any maximum of the density on a bond between two like atoms of a non-metal or metalloid to those atoms.", "The remaining notes are on the crystal's structure and ground state.", "A real form can lie above another if it is made at high pressure or temperature. DFT can also misrank two forms, as r²SCAN puts rutile above anatase, and hcp Co above bcc.", "The gap in r²SCAN+rVV10 is typically 20 to 30% too narrow, by our tests."], "values": {"mean_charges_e": {"As": 0.87, "S": -0.58}, "mean_basin_volumes_Å3": {"As": 20.9, "S": 27.3}}, "structure": {"cell": {"a": 5.759, "b": 8.808, "c": 10.269, "alpha": 77.9, "beta": 76.13, "gamma": 89.86}, "sites": [["As", "2i", 0.0647, 0.137, 0.3317], ["As", "2i", 0.1882, 0.8271, 0.1626], ["As", "2i", 0.3763, 0.6763, 0.834], ["As", "2i", 0.3914, 0.3616, 0.6722], ["S", "2i", 0.0546, 0.2759, 0.6262], ["S", "2i", 0.0987, 0.0803, 0.1213], ["S", "2i", 0.2473, 0.4235, 0.8809], ["S", "2i", 0.2427, 0.3802, 0.2521], ["S", "2i", 0.3112, 0.776, 0.6228], ["S", "2i", 0.4986, 0.1182, 0.7555]], "relaxed_in": "r²SCAN+rVV10", "starting_structure": "a measured one from the Crystallography Open Database"}, "ground_state": {"method": "r²SCAN+rVV10", "program": "our DFT code", "energy_above_hull_meV_per_atom": 6, "magnetic_order": "none"}, "notes_on_the_results": {"notes": ["The remaining notes are on the crystal's structure and ground state.", "The crystal lies 6 meV per atom above another structure of this formula, a measured one (COD 9008211) in space group P2_1/c."]}, "run_times": {"this_property": ["Our DFT code, r²SCAN+rVV10 single point with Bader charges (20 atoms, 84 k-points): 25 s on 16 vCPUs (AMD EPYC)."]}}